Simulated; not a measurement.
{"formula": "K2SnS6O21", "space_group": "P-3", "property": "spin–orbit splittings at the band edges", "method": {"name": "r²SCAN with spin–orbit coupling", "program": "dft", "known_error": "In our tests on 11 semiconductors with no atom heavier than tellurium, r²SCAN's split-off energies were typically 5% under the measured ones (in Carrier and Wei, arXiv:cond-mat/0403409), while its gaps are usually too narrow, and its spin splittings have had only one test against measurement (Sakano et al., arXiv:1205.3005)."}, "notes": ["The bands, and so the gap, were made self-consistent with spin–orbit coupling, with no atom moved.", "The crystal has an inversion, which with time reversal keeps every level twofold, so no band's spins are split.", "The remaining notes are on the crystal's structure and ground state.", "The gap in r²SCAN is typically 20 to 30% too narrow, by our tests."], "structure": {"cell": {"a": 9.907, "c": 10.766}, "sites": [["K", "2d", "1/3", "2/3", 0.0591], ["K", "2d", "1/3", "2/3", 0.636], ["Sn", "2c", 0, 0, 0.2595], ["S", "6g", 0.0574, 0.3372, 0.8437], ["S", "6g", 0.1669, 0.8096, 0.3528], ["O", "6g", 0.0024, 0.6658, 0.2995], ["O", "6g", 0.0495, 0.6553, 0.0724], ["O", "6g", 0.053, 0.1836, 0.8557], ["O", "6g", 0.063, 0.1894, 0.3712], ["O", "6g", 0.1505, 0.4342, 0.2602], ["O", "6g", 0.1818, 0.7529, 0.4704], ["O", "6g", 0.2133, 0.4648, 0.8381]], "relaxed_in": "r²SCAN", "starting_structure": "a calculated one from the Materials Project"}, "values": {"r²SCAN_gap_without_the_coupling_eV": 4.56, "r²SCAN_gap_with_the_coupling_eV": 4.57, "valence_top_at": "Γ", "conduction_bottom_at": "Γ", "valence_spin_splitting_meV": 0, "valence_spin_splitting_coefficient_α_eV_Å": 0, "conduction_spin_splitting_meV": 0, "conduction_spin_splitting_coefficient_α_eV_Å": 0}, "ground_state": {"method": "r²SCAN", "program": "dft", "energy_above_hull_meV_per_atom": 0, "magnetic_order": "none"}, "notes_on_the_results": {"notes": ["Without the coupling, neither edge is a threefold level that lies clear of the other bands, so no split-off energy is given."]}, "run_times": {"this_property": ["r²SCAN+SOC single point with band energies (60 atoms, 12 k-points, with a search for the band edges over many further k-points): 46 s on 16 vCPUs (AMD EPYC)."]}}